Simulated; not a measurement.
{"formula": "La4BiTe3", "space_group": "R-3m", "property": "electric field gradients and quadrupole couplings", "method": {"name": "r²SCAN+rVV10", "program": "dft", "known_error": "In our tests on 74 crystals, 83 quadrupole couplings of various elements lay typically 10% from the measured ones, and within 25% four times in five, though small ones can be far off."}, "notes": ["The gradients are for atoms at rest. Vzz is the tensor's principal value of largest size. A coupling is the size of eQVzz/h, for the isotope's tabulated quadrupole moment Q (Stone, IAEA, INDC(NDS)-0833, 2021, and for Bi arXiv:2503.19488). A site's number counts its element's sites in the structure's order. The gradients are calculated with harder PAW data than usual, which can change the gradients at elements other than Bi by about a tenth.", "Spin–orbit coupling is left out, which can move the gradients at and beside Bi and Te. In our tests it moved some heavy elements' by next to nothing, and Bi's in Bi₂Se₃ by over half."], "caution": "Some of these results are doubtful; see the notes after them.", "structure": {"cell": {"a": 4.607, "c": 44.885}, "sites": [["La", "6c", 0, 0, 0.126], ["La", "6c", 0, 0, 0.3754], ["Bi", "3a", 0, 0, 0], ["Te", "3b", 0, 0, 0.5], ["Te", "6c", 0, 0, 0.2491]], "relaxed_in": "r²SCAN+rVV10", "starting_structure": "a calculated one from the Alexandria database"}, "values": {"sites": {"La1": {"Vzz_1e21_V_per_m2": 0.3, "asymmetry": 0.0, "isotope": "139La", "quadrupole_coupling_size_MHz": 1.48, "highest_NQR_line_MHz": 0.316}, "La2": {"Vzz_1e21_V_per_m2": 0.04, "asymmetry": 0.0, "isotope": "139La", "quadrupole_coupling_size_MHz": 0.204, "highest_NQR_line_MHz": 0.044}, "Bi": {"Vzz_1e21_V_per_m2": 3.07, "asymmetry": 0.0, "Vzz_axis": "along c", "isotope": "209Bi", "quadrupole_coupling_size_MHz": 31.4, "highest_NQR_line_MHz": 5.23}, "Te1": {"Vzz_1e21_V_per_m2": null}, "Te2": {"Vzz_1e21_V_per_m2": -1.22, "asymmetry": 0.0}}}, "ground_state": {"method": "r²SCAN+rVV10", "program": "dft", "energy_above_hull_meV_per_atom": 4, "magnetic_order": "none"}, "notes_on_the_results": {"notes": ["In 10²¹ V/m², Vzz comes out as −0.22 (asymmetry 0.00) at Te1. That isn't given as a value, since it changes much with the k-points.", "At Bi, a coarser mesh of k-points changes the gradient by 9%.", "By Löwdin's projections, Bi's p orbital along the axis of Vzz holds 1.29 electrons, and the two across it 1.28 each on average. These counts move charge from anions to cations, so they compare only between sites with like neighbours, and to about 0.03 electron. In our tests an imbalance of under 0.2 electron followed the gradient poorly.", "At La1, La2 and Te2, a coarser mesh of k-points may change the gradient by up to a quarter, or by 0.04 × 10²¹ V/m² where it is small."]}, "run_times": {"this_property": ["r²SCAN+rVV10 single point with electric field gradients, 2 runs (8 atoms, 800 eV cutoff): 19 s (784 k-points) and 37 s (1,568 k-points) on 16 vCPUs (AMD EPYC).", "r²SCAN+rVV10 single point (8 atoms, 432 k-points): 57 s on 4 vCPUs (Intel Xeon).", "Together these used 19 vCPU-minutes."]}}